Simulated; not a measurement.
{"formula": "ZnAs2O4", "space_group": "P4_2/mbc", "property": "band gap", "method": {"name": "HSE06, without phonons or spin–orbit coupling, but for the values that name the coupling", "program": "dft", "known_error": "In our tests on crystals other than halides to which it gave 4 to 6 eV, HSE06 missed 14 measured band gaps by 0.4 eV on average, nearly always too narrow, and 28 edges of absorption by as much, either way."}, "structure": {"cell": {"a": 8.404, "c": 5.656}, "sites": [["Zn", "4d", 0, 0.5, 0.25], ["As", "8h", 0.1698, 0.1911, 0], ["O", "8g", 0.1871, 0.6871, 0.25], ["O", "8h", 0.137, 0.3955, 0]], "relaxed_in": "r²SCAN", "starting_structure": "a calculated one from the Alexandria database"}, "values": {"band_gap_eV": 4.19, "gap_type": "indirect", "valence_top_at": "M", "conduction_bottom_at": "Γ", "least_direct_gap_eV": 4.26, "least_direct_gap_at": "Γ", "band_gap_with_spin_orbit_eV": 4.18}, "ground_state": {"method": "r²SCAN", "program": "dft", "energy_above_hull_meV_per_atom": 20, "band_gap_eV": 3.37, "magnetic_order": "none"}, "notes_on_the_results": {"notes": ["The gap with spin–orbit coupling is HSE06's, less the 0.01 eV that the coupling takes from the gap in r²SCAN on this structure.", "The remaining notes are on the crystal's structure and ground state.", "The crystal lies 20 meV per atom above another structure of this formula, a measured one (COD 9001071) in space group P2_1/c."]}, "run_times": {"this_property": ["HSE06 single point (28 atoms, 16 k-points): 16 s on 16 vCPUs (AMD EPYC).", "r²SCAN+SOC single point with band energies (28 atoms, 24 k-points, with a search for the band edges over many further k-points): 19 s on 16 vCPUs (AMD EPYC).", "Together these used 9.3 vCPU-minutes.", "Of these, the runs added for a study of the band edges with spin–orbit coupling (methods run: r²SCAN+SOC) used 5.1 vCPU-minutes.", "A calculation may also rest on runs that weren't added for it."]}}